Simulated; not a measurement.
{"formula": "TaPd6Sn", "space_group": "P4/mmm", "property": "electric field gradients and quadrupole couplings", "method": {"name": "r²SCAN", "program": "our DFT code", "known_error": "In our tests on 74 crystals, 83 quadrupole couplings of various elements lay typically 10% from the measured ones, and within 25% four times in five, though small ones can be far off."}, "notes": ["The gradients are for atoms at rest. Vzz is the tensor's principal value of largest size. A coupling is the size of eQVzz/h, for the isotope's tabulated quadrupole moment Q (Stone, IAEA, INDC(NDS)-0833, 2021). A site's number counts its element's sites in the structure's order.", "Spin–orbit coupling is left out, which can move the gradients at and beside Ta and Sn. In our tests it moved some heavy elements' by next to nothing, and Bi's in Bi₂Se₃ by over half."], "caution": "Some of these results are doubtful; see the notes after them.", "structure": {"cell": {"a": 3.961, "c": 7.97}, "sites": [["Ta", "1a", 0, 0, 0], ["Pd", "1c", 0.5, 0.5, 0], ["Pd", "1d", 0.5, 0.5, 0.5], ["Pd", "4i", 0, 0.5, 0.2379], ["Sn", "1b", 0, 0, 0.5]], "relaxed_in": "r²SCAN", "starting_structure": "a calculated one from the Alexandria database"}, "values": {"sites": {"Ta": {"Vzz_1e21_V_per_m2": -1.47, "asymmetry": 0.0, "isotope": "181Ta", "quadrupole_coupling_size_MHz": 113, "highest_NQR_line_MHz": 24.2}, "Pd1": {"Vzz_1e21_V_per_m2": -9.36, "asymmetry": 0.0, "Vzz_axis": "along c", "isotope": "105Pd", "quadrupole_coupling_size_MHz": 149, "highest_NQR_line_MHz": 44.8}, "Pd2": {"Vzz_1e21_V_per_m2": -8.06, "asymmetry": 0.0, "Vzz_axis": "along c", "isotope": "105Pd", "quadrupole_coupling_size_MHz": 129, "highest_NQR_line_MHz": 38.6}, "Pd3": {"Vzz_1e21_V_per_m2": -8.37, "asymmetry": 0.16, "Vzz_axis": "at right angles to c", "isotope": "105Pd", "quadrupole_coupling_size_MHz": 134, "highest_NQR_line_MHz": 39.8}, "Sn": {"Vzz_1e21_V_per_m2": null}}}, "ground_state": {"method": "r²SCAN", "program": "our DFT code", "energy_above_hull_meV_per_atom": 14, "magnetic_order": "none"}, "notes_on_the_results": {"notes": ["In 10²¹ V/m², Vzz comes out as −0.3 (asymmetry 0.00) at Sn. That isn't given as a value, since it changes much with the k-points.", "By Löwdin's projections, Pd1's d orbitals hold 9.25 electrons, and dxy + dx²−y² − (dxz + dyz)/2 − dz² is −0.12, with z along the axis of Vzz; Pd2's d orbitals hold 9.36 electrons, and dxy + dx²−y² − (dxz + dyz)/2 − dz² is −0.06, with z along the axis of Vzz; Pd3's d orbitals hold 9.29 electrons, and dxy + dx²−y² − (dxz + dyz)/2 − dz² is −0.07, with z along the axis of Vzz. These counts move charge from anions to cations, so they compare only between sites with like neighbours, and to about 0.03 electron. A positive imbalance makes Vzz more positive, but uneven p orbitals, which aren't counted, often outweigh it.", "The gradient at Pd1, Pd2 and Pd3 is what is left of large parts that cancel. In our repeats of gradients over 0.3 × 10²¹ V/m² that passed our other checks, our DFT code's and VASP's sizes differed by over a quarter at 3 of 36 sites of Pd and 12 of 55 of Pt.", "At Ta, a coarser mesh of k-points may change the gradient by up to a quarter, or by 0.04 × 10²¹ V/m² where it is small."]}, "run_times": {"this_property": ["Our DFT code, r²SCAN single point with electric field gradients (8 atoms, 3,150 k-points): 14 s on 16 vCPUs (AMD EPYC).", "Our DFT code, r²SCAN single point with electric field gradients (8 atoms, 1,440 k-points): 29 s on 4 vCPUs (AMD EPYC).", "Our DFT code, r²SCAN single point (8 atoms, 810 k-points): 26 s on 4 vCPUs (AMD EPYC).", "Together these used 7.4 vCPU-minutes."]}}